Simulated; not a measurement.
{"formula": "Sc3RuAg2", "space_group": "P4/mmm", "property": "relaxed structure and formation energy", "method": {"name": "r²SCAN", "program": "dft", "known_error": "On alloys and other crystals with few anions or none in our tests, it missed measured formation enthalpies by 0.05 eV per atom and volumes by 1.5% on average. Its competing phases and elements may have used any of our builds. Put on one zero, their energies agreed within 0.13 meV per atom in nine of ten, but about one magnetic run in fifty ended in another state."}, "notes": ["A learned potential took the relaxation's first steps, and DFT finished it. No distortion of lower symmetry was looked for, except any that an order of spins or orbitals brings, so the crystal may be unstable against one.", "The hull is built from a list of measured and predicted phases of these elements, in the same method. Most of those were relaxed by a learned potential and then loosely by DFT, which in a few left the potential's cell as it was.", "In our tests the cohesive energies of 22 transition metals missed by 0.4 eV per atom on average, and a compound carries its elements' errors in proportion.", "The states at the Fermi level are averaged over about 0.1 eV.", "A label such as Sc1 counts that element's sites, in the structure's order.", "The formation energy is relative to hcp Sc (ferromagnetic in r²SCAN, unlike the real metal; the moments lower that metal by about 40 meV per Sc atom), hcp Ru and fcc Ag.", "Our list of phases has no other structure of this formula, so none was compared."], "values": {"formation_energy_eV_per_atom": -0.433, "energy_above_hull_meV_per_atom": 5, "cohesive_energy_eV_per_atom": 4.45, "band_gap_eV": 0.0, "states_at_fermi_level_per_eV_per_atom": 0.59, "unenhanced_sommerfeld_coefficient_mJ_per_K2_per_mol_of_atoms": 1.39, "density_g_per_cm3": 6.7, "volume_Å3_per_atom": 18.66, "magnetic_order": "none", "dimensions_of_bonding": 3, "is_polar": false, "nearest_neighbours_Å": {"Sc–Ru": 2.77, "Sc–Ag": 2.95}, "neighbours": {"Sc1": "8 Ag at 2.95 Å and 6 Sc (4 at 3.28 and 2 at 3.69 Å)", "Sc2": "4 Ru at 2.77 Å, 4 Ag at 2.97 Å and 6 Sc (1 at 3.04, 4 at 3.28 and 1 at 3.69 Å)", "Ru": "8 Sc at 2.77 Å, 4 Ru at 3.28 Å and 2 Ag at 3.38 Å", "Ag": "8 Sc (4 at 2.95 and 4 at 2.97 Å), 4 Ag at 3.28 Å and 1 Ru at 3.38 Å"}, "lowest_mixture_of_other_formulas": [{"formula": "Sc2RuAg", "space_group": "P4/mmm", "share_of_atoms": 0.667, "formation_energy_eV_per_atom": -0.524, "structure_is_from": "OQMD"}, {"formula": "ScAg", "space_group": "Pm-3m", "share_of_atoms": 0.333, "formation_energy_eV_per_atom": -0.266, "structure_is_from": "the Materials Project"}], "energy_above_that_mixture_meV_per_atom": 5}, "structure": {"cell": {"a": 3.277, "c": 10.424}, "sites": [["Sc", "1a", 0, 0, 0], ["Sc", "2g", 0, 0, 0.3541], ["Ru", "1d", 0.5, 0.5, 0.5], ["Ag", "2h", 0.5, 0.5, 0.1756]], "relaxed_in": "r²SCAN", "before_relaxation": {"source": "a calculated one from the Alexandria database", "space_group": "P4/mmm", "cell": {"a": 3.299, "c": 10.447}, "sites": [["Sc", "1a", 0, 0, 0], ["Sc", "2g", 0, 0, 0.3532], ["Ru", "1d", 0.5, 0.5, 0.5], ["Ag", "2h", 0.5, 0.5, 0.1743]]}}, "notes_on_the_results": {"notes": ["The relaxed crystal is itself among the listed phases, one from Alexandria.", "No lower state came from starting with parallel or opposed spins."]}, "run_times": {"relaxation_and_ground_state": ["The learned potential PET-MAD, first guess at the structure, which DFT may not use (6 atoms): 10 s on 4 vCPUs (AMD EPYC).", "r²SCAN single point, 15 runs: from 7 s (6 atoms, 288 k-points, light settings) to 38 s (12 atoms, 144 k-points, spin-polarised, light settings) on 4 vCPUs, summing to 3.8 min.", "r²SCAN relaxation (6 atoms, 324 k-points, 5 steps): 15 s on 4 vCPUs (AMD EPYC).", "r²SCAN single point with band energies (6 atoms, 392 k-points, bands at 196 k-points): 15 s on 4 vCPUs (AMD EPYC).", "Together these used 18 vCPU-minutes."]}}